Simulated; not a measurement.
{"property": "binding energies and charge levels of a defect pair", "host": "α-Al₂O₃", "formula": "Al2O3", "space_group": "R-3c", "defect": "Ca on a site of Al next to F on a site of O", "symbol": "Ca_Al–F_O", "method": "The defects' values and the gaps are calculated by DFT, and not measured. The main ones are the hybrid HSE06's, with PBE0's and r²SCAN's beside them where those were obtained. The program is the DFT code, a plane-wave PAW code, at 420 eV, with one mean-value k-point in each supercell. In every functional the cell is held at r²SCAN's lattice, and the host's sites and the distances between them are r²SCAN's. At each charge r²SCAN relaxed many starts in the small cell (sites, bonds made or broken, spins and random moves), and the best of those in the main cell. HSE06 then relaxed the best few at the charges that might be stable, with further starts where a carrier might settle on one atom. PBE0, whose gap is wider, relaxed HSE06's lowest states again. Charged cells have Kumagai and Oba's correction (Phys. Rev. B 89, 195205), by our own code, with the static permittivity. Band edges are the perfect crystal's in the same functional, a hybrid's from a coarse mesh plus r²SCAN's change to a fine one, and they aren't shifted to the measured gap. As a check of the size, r²SCAN's lowest structures were relaxed again in the large cell. There is no spin–orbit coupling, dispersion term or vibrational energy. Each run's spin is collinear and fixed. Open shells with no net spin were tried only on dangling bonds in a covalent crystal, or where some moments had turned over by themselves. Holes on separate anions were mostly tried only with parallel spins, so their net spin is undecided.", "known_error": "Against 60 measured levels of pairs, most of them in Si and none a deep one in an oxide, this method's HSE06 missed by 0.09 eV on average and by at most 0.42, so close levels or spins may be in the wrong order, and 14 of the 60 came out metastable or at or beyond a band's edge. Against 18 measured binding energies HSE06 missed by 0.21 eV on average and by at most 0.74, nearly always binding too strongly. Other functionals' values weren't checked against measurements. Levels in wide-gap oxides and nitrides are probably less sure, since they move with the share of exact exchange. The large cell moved about 95% of r²SCAN's levels and bindings by 0.09 eV or less, though it tends to move a layered host's further. Searching 61 defects again, with three times the random moves, found a lower state in HSE06 for 5 of them, by 0.2 to 0.5 eV, and at 7 of 183 stable charges.", "definitions": "The two parts are nearest neighbours of their kinds of site, and an interstitial lies beside its partner or on an atom beside it. A binding energy is the separate parts' energy less the pair's, so it's positive where they attract. At a fixed charge the parts share it in the cheapest way that their counted states allow, which may leave a hole (h⁺) or an electron (e⁻) to the crystal. At a given Fermi level each has its own stable charge, and electrons come and go at that level. A neutral defect is the lowest of its neutral state and its charged ones with their carriers given to the crystal, at the band's edge or self-trapped. Each charge has the lowest sites, shape and spin that were found for it, so a level may join states on unlike sites. Levels are thermodynamic. Stable charges, structures and unlabelled values are HSE06's. A level at or just beyond an edge is of a localised state, and may lie inside the real gap, above all where HSE06's is too narrow. Another functional's values are for the same charges, from its own valence band, and may lie outside its own gap. They're left out where no such state was obtained in it, or its lowest isn't counted. A state isn't counted if a carrier has over 30% of its weight spread on the far half of the atoms, so shallow, hydrogen-like levels are missing, and such a donor or acceptor shows as charged across the gap. Nor is one in which the host breaks down at an extreme charge, by joining its anions with more holes than the parts bring or by further atoms leaving their sites, though most that have a milder charge's shape do count, as do most pairs with v_O at +2. Such states weren't searched in full. A state's energy is its cell's less the perfect cell's, with its electrons exchanged at the valence band's top and no reservoir for its atoms. Its nearest atoms are in Å from its middle. An atom's moment is the spin in its share of the cell, which can be a neighbour's dangling bond's. A small v is a vacancy.", "notes_with_values_in_HSE06_unless_they_name_another_method": ["Some of these results are doubtful; see the notes after them."], "band_gap_eV": {"HSE06": 8.11, "PBE0": 8.86, "r2SCAN": 7.14}, "binding_energies": {"at_fixed_charge": [{"reaction": "Ca_Al(+1) + F_O(+1) → Ca_Al–F_O(+2)", "binding_eV": {"HSE06": 0.24, "PBE0": 0.24, "r2SCAN": 0.24, "r2SCAN_in_the_large_cell": 0.25}}, {"reaction": "Ca_Al(0) + F_O(+1) → Ca_Al–F_O(+1)", "binding_eV": {"HSE06": 0.59, "PBE0": 0.59, "r2SCAN": 0.59, "r2SCAN_in_the_large_cell": 0.58}}, {"reaction": "Ca_Al(-1) + F_O(+1) → Ca_Al–F_O(0)", "binding_eV": {"HSE06": 0.9, "PBE0": 0.9, "r2SCAN": 0.92, "r2SCAN_in_the_large_cell": 0.92}}, {"reaction": "Ca_Al(-1) + F_O(-1) → Ca_Al–F_O(-2)", "binding_eV": {"HSE06": 0.64, "PBE0": 0.64, "r2SCAN": 0.71, "r2SCAN_in_the_large_cell": 0.68}}], "by_fermi_level_in_HSE06": [{"fermi_level": "the valence band's top", "reaction": "Ca_Al(+2) + F_O(+1) + e⁻ → Ca_Al–F_O(+2)", "binding_eV": {"HSE06": -0.01}}, {"fermi_level": "mid-gap", "reaction": "Ca_Al(-1) + F_O(+1) → Ca_Al–F_O(0)", "binding_eV": {"HSE06": 0.9}}, {"fermi_level": "the conduction band's bottom", "reaction": "Ca_Al(-1) + F_O(-1) → Ca_Al–F_O(-2)", "binding_eV": {"HSE06": 0.64}}], "between_neutral_defects_in_HSE06": {"binding_eV": {"HSE06": 7.96}, "with_their_carriers_in_the_crystal": []}, "further_apart_in_r2SCAN": {"charge": 0, "about": "Some pairings beyond nearest neighbours, on the nearest pair's kinds of site, each relaxed once at its spin, with no search. A negative energy means that it's bound more strongly.", "pairings": [{"sites_apart_Å": 3.22, "energy_above_the_nearest_pair_eV": {"r2SCAN": 0.5}}, {"sites_apart_Å": 3.43, "energy_above_the_nearest_pair_eV": {"r2SCAN": 0.55}}, {"sites_apart_Å": 3.56, "energy_above_the_nearest_pair_eV": {"r2SCAN": 0.54}}, {"sites_apart_Å": 3.86, "energy_above_the_nearest_pair_eV": {"r2SCAN": 0.42}}, {"sites_apart_Å": 4.16, "energy_above_the_nearest_pair_eV": {"r2SCAN": 0.19}}, {"sites_apart_Å": 4.33, "energy_above_the_nearest_pair_eV": {"r2SCAN": 0.44}}]}}, "stable_charges_in_HSE06": [2, 1, 0, -2], "charge_transition_levels": [{"transition": "(+2/+1)", "above_valence_band_eV": {"HSE06": 0.28, "PBE0": 0.66, "r2SCAN": -0.27, "r2SCAN_in_the_large_cell": -0.25}, "below_conduction_band_in_HSE06_eV": 7.82}, {"transition": "(+1/0)", "above_valence_band_eV": {"HSE06": 0.68, "PBE0": 1.06, "r2SCAN": 0.1, "r2SCAN_in_the_large_cell": 0.1}, "below_conduction_band_in_HSE06_eV": 7.42}, {"transition": "(0/-2)", "above_valence_band_eV": {"HSE06": 7.65, "PBE0": 8.03, "r2SCAN": 6.89, "r2SCAN_in_the_large_cell": 6.9}, "below_conduction_band_in_HSE06_eV": 0.45}], "levels_of_metastable_charges_between": [{"transition": "(-1/-2)", "above_valence_band_eV": {"HSE06": 7.17, "r2SCAN": 6.47}, "below_conduction_band_in_HSE06_eV": 0.94}], "parts_alone": {"Ca_Al": {"stable_charges_in_HSE06": [2, 1, 0, -1], "charge_transition_levels": [{"transition": "(+2/+1)", "above_valence_band_eV": {"HSE06": 0.24, "PBE0": 0.63, "r2SCAN": -0.27, "r2SCAN_in_the_large_cell": -0.23}, "below_conduction_band_in_HSE06_eV": 7.86}, {"transition": "(+1/0)", "above_valence_band_eV": {"HSE06": 0.64, "PBE0": 1.02, "r2SCAN": 0.08, "r2SCAN_in_the_large_cell": 0.08}, "below_conduction_band_in_HSE06_eV": 7.47}, {"transition": "(0/-1)", "above_valence_band_eV": {"HSE06": 0.99, "PBE0": 1.37, "r2SCAN": 0.43, "r2SCAN_in_the_large_cell": 0.43}, "below_conduction_band_in_HSE06_eV": 7.12}]}, "F_O": {"stable_charges_in_HSE06": [1, -1], "charge_transition_levels": [{"transition": "(+1/-1)", "above_valence_band_eV": {"HSE06": 7.52, "PBE0": 7.9, "r2SCAN": 6.78, "r2SCAN_in_the_large_cell": 6.79}, "below_conduction_band_in_HSE06_eV": 0.59}], "levels_of_metastable_charges_between": [{"transition": "(+1/0)", "above_valence_band_eV": {"HSE06": 8.04, "PBE0": 8.44, "r2SCAN": 7.26, "r2SCAN_in_the_large_cell": 7.25}, "below_conduction_band_in_HSE06_eV": 0.06}, {"transition": "(0/-1)", "above_valence_band_eV": {"HSE06": 7.0, "PBE0": 7.37, "r2SCAN": 6.31, "r2SCAN_in_the_large_cell": 6.32}, "below_conduction_band_in_HSE06_eV": 1.11}]}}, "states": [{"method": "HSE06", "charge": 2, "stable_for_fermi_levels_eV": [0.0, 0.28], "net_spin_μB": 2, "structure": "One F lies on a 4-fold site of O, with 3 Al at 1.84 to 2.16 Å, 1 Ca at 2.10 Å and 1 O at 2.37 Å. One Ca lies on a 6-fold site of Al, with 1 F at 2.10 Å and 5 O at 2.14 to 2.28 Å. Those two atoms are 2.10 Å apart. Its largest moments, in μB, are 0.48 on O, 0.48 on O, 0.43 on O and 0.43 on O.", "energy_eV": {"HSE06": -1519.148}, "of_which_Kumagai_Oba_correction_eV": 0.747, "nearest_atoms": ["F -0.50 -0.87 0.31", "Ca 0.50 0.87 -0.31", "Al 0.52 -2.12 1.19", "Al -2.00 -0.63 1.63", "O -0.43 2.70 0.30", "O 2.54 0.59 0.31", "Al -2.03 -0.59 -1.19", "O 1.20 2.13 -1.99", "O 1.24 -0.51 -1.96", "O -1.07 0.75 -1.96", "O -2.67 -1.83 0.25", "O -1.00 -1.98 2.43", "O -2.58 0.66 0.23", "O -0.30 4.82 0.16", "O 4.33 -0.57 0.17"], "next_state_found": {"method": "HSE06", "higher_by_eV": {"HSE06": 0.16}, "net_spin_μB": 2, "structure": "One F lies 0.31 Å from a 4-fold site of O, with 3 Al at 1.83 to 2.15 Å, 1 Ca at 2.09 Å and 1 O at 2.38 Å. One Ca lies 0.37 Å from a 6-fold site of Al, with 5 O at 2.07 to 2.54 Å and 1 F at 2.09 Å. Those two atoms are 2.09 Å apart. Its largest moments, in μB, are 0.72 on O, 0.56 on O and 0.36 on O."}}, {"method": "HSE06", "charge": 1, "stable_for_fermi_levels_eV": [0.28, 0.68], "net_spin_μB": 1, "structure": "One F lies 0.31 Å from a 4-fold site of O, with 3 Al at 1.84 to 2.17 Å, 1 Ca at 2.10 Å and 1 O at 2.36 Å. One Ca lies on a 6-fold site of Al, with 5 O at 2.07 to 2.29 Å and 1 F at 2.10 Å. Those two atoms are 2.10 Å apart. Its largest moments, in μB, are 0.48 on O and 0.43 on O.", "energy_eV": {"HSE06": -1518.864}, "of_which_Kumagai_Oba_correction_eV": 0.214, "nearest_atoms": ["F -0.47 -0.88 0.32", "Ca 0.47 0.88 -0.32", "Al 0.59 -2.10 1.20", "Al -1.95 -0.63 1.63", "O 2.43 0.66 0.31", "O -0.39 2.73 0.31", "Al -1.99 -0.59 -1.20", "O 1.23 2.15 -2.00", "O -1.05 0.75 -1.99", "O 1.28 -0.50 -1.96", "O -2.63 -1.83 0.25", "O -0.95 -1.97 2.44", "O -2.52 0.67 0.23", "O -0.22 -3.47 0.28", "O -1.15 -2.06 -1.89", "O -0.27 4.85 0.17"], "next_state_found": {"method": "HSE06", "higher_by_eV": {"HSE06": 0.06}, "net_spin_μB": 1, "structure": "One F lies 0.31 Å from a 4-fold site of O, with 3 Al at 1.84 to 2.16 Å, 1 Ca at 2.09 Å and 1 O at 2.36 Å. One Ca lies on a 6-fold site of Al, with 5 O at 2.06 to 2.30 Å and 1 F at 2.09 Å. Those two atoms are 2.09 Å apart. Its largest moments, in μB, are 0.46 on O and 0.45 on O."}}, {"method": "HSE06", "charge": 0, "stable_for_fermi_levels_eV": [0.68, 7.65], "net_spin_μB": 0, "structure": "One F lies 0.34 Å from a 4-fold site of O, with 3 Al at 1.83 to 2.17 Å, 1 Ca at 2.09 Å and 1 O at 2.35 Å. One Ca lies on a 6-fold site of Al, with 5 O at 2.06 to 2.27 Å and 1 F at 2.09 Å. Those two atoms are 2.09 Å apart.", "energy_eV": {"HSE06": -1518.183}, "of_which_Kumagai_Oba_correction_eV": 0, "nearest_atoms": ["F -0.49 0.86 -0.34", "Ca 0.49 -0.86 0.34", "Al 0.59 2.05 -1.21", "Al -1.96 0.58 -1.64", "O -0.37 -2.61 -0.31", "O 2.45 -0.71 -0.31", "Al -2.00 0.54 1.19", "O 1.22 -2.19 2.00", "O 1.30 0.47 1.99", "O -1.06 -0.78 2.00", "O -2.64 1.80 -0.25", "O -0.96 1.93 -2.45", "O -2.55 -0.69 -0.24", "O -0.23 3.42 -0.28", "O -1.15 2.01 1.89"], "next_state_found": {"method": "HSE06", "higher_by_eV": {"HSE06": 0.03}, "net_spin_μB": 0, "structure": "One F lies on a 4-fold site of O, with 3 Al at 1.91 to 2.18 Å and 1 Ca at 2.34 Å. One Ca lies on a 6-fold site of Al, with 5 O at 2.05 to 2.29 Å and 1 F at 2.34 Å. Those two atoms are 2.34 Å apart."}}, {"method": "HSE06", "charge": -1, "stable_for_fermi_levels_eV": null, "net_spin_μB": 1, "structure": "One F lies 0.91 Å from a 4-fold site of O, with 2 Al at 1.72 to 2.23 Å and 1 Ca at 2.08 Å. One Ca lies 0.35 Å from a 6-fold site of Al, with 1 F at 2.08 Å and 5 O at 2.08 to 2.36 Å. Those two atoms are 2.08 Å apart. Its largest moments, in μB, are 0.32 on Al, 0.14 on F and 0.12 on Ca.", "energy_eV": {"HSE06": -1510.051}, "of_which_Kumagai_Oba_correction_eV": 0.086}, {"method": "HSE06", "charge": -2, "stable_for_fermi_levels_eV": [7.65, 8.11], "net_spin_μB": 0, "structure": "One F lies between the sites, with 2 Al at 1.79 to 2.03 Å, 1 Ca at 2.18 Å and 3 O at 2.19 to 2.26 Å. One Ca lies 0.34 Å from a 6-fold site of Al, with 5 O at 2.11 to 2.41 Å and 1 F at 2.18 Å. A 4-fold site of O is empty, 1.48 Å from the F and 1.58 Å from the Ca. Those two atoms are 2.18 Å apart.", "energy_eV": {"HSE06": -1502.881}, "of_which_Kumagai_Oba_correction_eV": 0.475, "nearest_atoms": ["F 0.20 1.02 0.42", "Ca 0.32 -1.12 0.06", "Al 0.34 1.50 -1.29", "Al -1.89 0.13 -1.77", "Al 0.39 1.42 2.40", "Al -2.07 0.13 0.84", "O 2.34 -1.13 -0.52", "O -0.46 -2.99 -0.54", "O -1.40 1.63 1.78", "O 1.38 -0.06 1.93", "O -1.15 -1.20 1.77", "O 2.20 1.40 -0.56", "O -0.38 3.07 -0.53", "O 1.13 -2.62 1.77", "O 1.34 2.87 1.68"]}, {"method": "HSE06", "charge": -3, "stable_for_fermi_levels_eV": null, "net_spin_μB": 1, "structure": "One F lies between the sites, with 2 Al at 1.80 to 1.86 Å, 4 O at 2.18 to 2.31 Å and 1 Ca at 2.24 Å. One Ca lies 0.40 Å from a 6-fold site of Al, with 5 O at 2.15 to 2.50 Å, 1 F at 2.24 Å and 1 Al at 2.70 Å. A 4-fold site of O is empty, 1.67 Å from the F and 1.48 Å from the Ca. Those two atoms are 2.24 Å apart. Its largest moments, in μB, are 0.26 on Al, 0.21 on Ca and 0.18 on Al.", "energy_eV": {"HSE06": -1494.326}, "of_which_Kumagai_Oba_correction_eV": 1.21}], "search": {"charges_tried": [-4, -3, -2, -1, 0, 1, 2], "r2SCAN_relaxations_in_the_small_cell": 390, "r2SCAN_relaxations_in_the_main_cell": 34, "HSE06_relaxations": 18}, "host_crystal": {"lattice": "relaxed in r²SCAN", "primitive_cell_Å": ["-4.7587 0.0000 0.0000", "2.3794 -4.1212 0.0000", "-2.3794 1.3737 4.3315"], "atoms_Å": ["Al -4.7587 0.0000 1.9243", "Al 0.0000 -2.7474 2.4072", "Al -2.3794 -1.3737 0.2415", "Al -2.3794 -1.3737 4.0901", "O -3.3008 0.0000 3.2487", "O -1.4579 -2.7474 1.0829", "O -3.1083 -2.8586 3.2487", "O -1.6504 0.1112 1.0829", "O -0.7289 -1.2626 3.2487", "O -4.0298 -1.4849 1.0829"], "static_permittivity_in_r2SCAN_xx_yy_zz": [9.3, 9.3, 11.3], "supercells": {"small": {"atoms": 80, "nearest_image_Å": 9.5}, "main": {"atoms": 190, "nearest_image_Å": 12.7, "matrix": [[-2, -3, -1], [0, 2, -1], [3, 0, -1]], "k_point": [0.23, -0.23, -0.25]}, "large": {"atoms": 380, "nearest_image_Å": 16.1}}}, "notes_on_the_results": {"notes_with_values_in_HSE06_unless_they_name_another_method": ["Ca_Al(+2) has another spin within 0.1 eV, so its spin is undecided."]}, "run_times": ["search of many r²SCAN relaxations, four at a time, in the small cell, 10 runs (80 atoms): 330 to 1,013 s each on 16 vCPUs (AMD EPYC, Intel Xeon).", "r²SCAN relaxation, in the main cell, 41 runs: 32 to 188 s each on 8 vCPUs (AMD EPYC, Intel Xeon).", "HSE06 band edges, in the primitive cell (10 atoms): 9 s on 32 vCPUs (AMD EPYC).", "r²SCAN band edges, in the primitive cell, 2 runs (10 atoms): 8 to 29 s each on 32 vCPUs (AMD EPYC).", "HSE06 relaxation, in the main cell, 19 runs: 5 to 16 s each on one H100.", "r²SCAN relaxation, in the large cell: 32 s on 32 vCPUs (AMD EPYC).", "r²SCAN relaxation, in the large cell, 4 runs: 5 to 11 s each on one H100.", "PBE0 relaxation, in the main cell, 5 runs: 5 to 10 s each on one H100.", "PBE0 band edges, in the primitive cell (10 atoms): 10 s on 32 vCPUs (AMD EPYC)."]}